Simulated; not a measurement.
{"material": "amorphous Ge₁₁Se₆₆Te₂₃", "nominal_atomic_percent": {"Ge": 11.0, "Se": 66.0, "Te": 23.0}, "how_its_cells_were_made": "A learned potential (a NEP) cooled 6 melts of about 100 atoms (starting temperature 1200 K) at 0.7 K/ps, under 0.3 GPa, and another, PET-MAD, annealed them. VASP, in r²SCAN+rVV10 without spin, then relaxed each glass's atoms and volume at 0 K. The melts were cooled under a load, which was chosen to bring six trial glasses near their measured densities. So fast a quench leaves more disorder than a real glass has, and the composition may really crystallise or unmix.", "cell": "Number 3 of 6. One cell's values scatter about the glass's.", "atoms_in_the_cell": {"Ge": 11, "Se": 66, "Te": 23}, "structure": {"method": "A learned potential's quench, last relaxed in r²SCAN+rVV10 by our DFT code.", "cubic_cell_side_angstrom": 14.632, "positions_angstrom": {"Ge": [[10.92, 8.66, 0.16], [6.86, 2.93, 9.49], [14.56, 0.55, 0.21], [10.07, 3.78, 0.63], [4.67, 3.93, 12.14], [7.25, 13.65, 0.96], [12.3, 2.13, 6.21], [5.58, 4.32, 6.39], [11.37, 4.37, 8.85], [9.66, 2.93, 11.75], [3.79, 12.84, 1.15]], "Se": [[5.19, 11.04, 0.44], [5.74, 5.11, 4.16], [2.3, 1.97, 2.93], [10.7, 6.19, 7.44], [6.36, 4.9, 10.73], [2.44, 4.21, 2.24], [6.9, 8.99, 4.08], [11.9, 2.3, 12.22], [13.33, 8.51, 14.63], [8.51, 1.42, 10.35], [0.1, 11.33, 6.64], [4.89, 1.56, 9.65], [3.85, 8.59, 9.98], [6.77, 11.8, 5.79], [11.45, 2.02, 1.52], [0.62, 7.75, 8.18], [9.02, 0.24, 2.05], [8.38, 0.4, 4.33], [14.53, 2.94, 6.41], [13.89, 8.1, 2.22], [0.96, 10.7, 12.3], [13.43, 13.75, 13.21], [4.99, 4.7, 14.34], [11.97, 5.72, 5.46], [12.17, 14.59, 5.23], [11.29, 3.63, 4.65], [9.97, 6.88, 13.54], [1.75, 9.55, 14.28], [2.58, 4.41, 11.12], [13.63, 2.7, 0.86], [8.88, 4.85, 2.37], [6.11, 7.92, 2.2], [0.47, 13.53, 7.38], [11.57, 5.29, 14.21], [7.01, 11.48, 1.87], [2.86, 12.38, 3.31], [4.42, 9.8, 11.91], [13.56, 5.77, 2.59], [6.75, 10.4, 11.5], [0.9, 5.23, 3.72], [9.42, 10.41, 8.35], [11.33, 0.13, 13.04], [10.12, 8.05, 2.31], [4.74, 6.12, 7.72], [3.9, 13.63, 7.17], [13.71, 4.68, 9.37], [7.61, 3.47, 7.3], [5.12, 1.56, 12.0], [3.9, 2.62, 6.46], [2.28, 13.13, 14.05], [14.31, 14.29, 2.42], [14.12, 1.29, 10.08], [12.57, 8.95, 5.26], [13.47, 9.98, 11.7], [11.71, 13.04, 9.09], [10.77, 12.47, 11.15], [13.56, 6.11, 11.23], [2.39, 14.06, 10.69], [5.19, 0.17, 1.19], [8.38, 3.1, 13.72], [10.94, 2.15, 8.16], [9.94, 10.57, 13.87], [8.22, 13.62, 13.41], [9.93, 5.0, 10.62], [11.81, 11.67, 2.32], [3.64, 7.81, 2.4]], "Te": [[2.05, 1.3, 13.6], [3.14, 8.82, 4.6], [2.24, 7.19, 13.59], [5.55, 10.19, 7.35], [9.95, 9.95, 11.28], [6.63, 12.94, 11.54], [6.41, 13.97, 7.12], [10.71, 10.11, 3.78], [1.24, 1.85, 8.35], [9.91, 13.54, 5.74], [2.72, 6.58, 6.2], [14.46, 13.34, 9.93], [8.32, 7.4, 5.63], [7.74, 8.59, 8.14], [4.41, 1.4, 4.26], [1.97, 9.96, 8.59], [13.13, 8.21, 9.72], [5.04, 7.15, 13.43], [3.83, 12.43, 9.44], [0.44, 11.9, 2.58], [6.88, 3.19, 2.96], [0.84, 3.89, 12.94], [12.23, 10.63, 7.19]]}}, "density": {"method": "The volume that VASP's r²SCAN+rVV10 gave after the learned potential's quench.", "known_error": "It was about 4% under the measured density in 32 chalcogenide glasses and films.", "g_per_cm3": 4.74}, "thermal_conductivity": {"method": "Calculated by the harmonic theory of Allen and Feldman, in r²SCAN+rVV10 without spin, by our plane-wave PAW DFT code. That relaxed the cell's atoms again at its volume, to 0.003 eV/Å, and found its force constants by perturbation theory, at 300 eV and Γ. They were interpolated to 4×4×4 wavevectors, with the long-ranged forces of the Born charges. A mode's diffusivity sums its couplings to the others by the heat flux, and we gave that sum's delta function a Gaussian's standard deviation of 0.33 meV, which is four spacings of the lower half of the modes. The modes have Bose–Einstein statistics, and the structure is frozen at every temperature. Anharmonicity, the long free paths of sound waves, any electrons' heat and a film's interfaces are left out.", "known_error": "It usually reads low, and it failed its check on changes. For about 35 chalcogenide glasses and films at room temperature, it gave a median of about 0.75 of the measured value, and 0.6 to 1.15 for eight in ten. Most bulk selenides read about 0.7, as did Ge₂Sb₂Te₅, the best-measured film, while one laboratory's films and two Te-rich glasses mostly read high. It followed the changes among bulk Ge–Ga–Se glasses, but among like tellurides it did worse than assuming none. Other temperatures are unchecked, and many such glasses soften or crystallise below 600 K.", "at_300_k_w_per_m_k": 0.137, "along_x_y_and_z_at_300_k_w_per_m_k": [0.141, 0.129, 0.141], "by_temperature_w_per_m_k": {"100 K": 0.128, "150 K": 0.133, "200 K": 0.135, "250 K": 0.136, "300 K": 0.137, "400 K": 0.138, "500 K": 0.138, "600 K": 0.138}}, "dielectric_response": {"method": "Perturbation theory in r²SCAN+rVV10 by our DFT code, on one shifted k-point, with the ions' part from the harmonic modes at Γ. One soft mode can dominate that part in a cell.", "known_error": "These weren't checked against measurements, and defect levels in a quenched cell's gap can inflate them. In 99 chalcogenide cells the electronic constant was a median 6% above that of a method in VASP, and the static one 9%. In this cell, the program warned that the k-points may be too few for this response.", "electronic_dielectric_constant": 9.88, "static_dielectric_constant": 16.9, "mean_born_charges_e": {"Ge": 2.64, "Se": -0.78, "Te": 0.98}}, "run_times": ["r²SCAN+rVV10 relaxation, perturbation theory with a field and Allen–Feldman sums in our DFT code (100 atoms): 1,220 s on 16 vCPUs (AMD EPYC)."]}